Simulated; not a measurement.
{"formula": "Ag2Zn2F7", "space_group": "Fd-3m", "property": "surface energy and work function", "of": {"face": "(1 0 0)", "terminations": ["2 F (out of 5 F), with F at 0.46 Å beneath it as cut", "3 F (out of 5 F), with F at 0.46 Å beneath it as cut"]}, "method": {"name": "r²SCAN on a slab", "program": "dft", "known_error": "In our r²SCAN tests on four faces of Fe and Ni, work functions were 0.25 to 1.0 eV too low, and Fe's mean surface energy matched measurement; other magnets' are untested."}, "notes": ["The slab was started in the crystal's magnetic order, and no other was tried at the face.", "The surface stress is rough: in our test on one face of a metal, it went from 0.8 to 1.9 N/m with the mesh and the thickness.", "The moments are sizes, for each element's outermost atoms, however deep those lie. Each is within a sphere whose radius is about 0.4 of its atom's shortest bond, so a change in that bond at the face changes the value by that alone.", "The cut shares one plane's atoms unevenly between the two sides, and a face that ends in a whole plane can have very different values.", "The cut breaks 18.6 Ag–F (2.25 to 2.54 Å) and 7.4 Zn–F (2.02 Å) bonds per nm², for the two new faces together.", "The slab's two sides differ, so its energy and stress are their means, and any pair of numbers is in the order of the terminations.", "The slab is bare and stoichiometric. A learned potential (PET-OMat) chose its cut and starting positions, from which r²SCAN relaxed it, with its middle held. A reconstruction may have been missed, and no other thickness was tried.", "The remaining notes are on the crystal's structure and ground state.", "Without a U, r²SCAN can turn an insulating oxide or halide with moments into a metal.", "r²SCAN can give a metal moments that are too large, or that the real one lacks, and can choose the wrong order."], "caution": "Some of these results are doubtful; see the notes after them.", "values": {"mean_surface_energy_J_per_m2": 0.69, "work_function_eV": [6.93, 7.59], "mean_tensile_surface_stress_averaged_over_directions_N_per_m": 0.9, "outer_atoms_move_out_from_slab_middle_A": [{"F": -0.18}, {"F": -0.29}], "moment_within_spheres_of_topmost_atoms_μB": [{"Ag": 0.13}, {"Ag": 0.53}], "their_moment_within_spheres_in_the_crystal_μB": [{"Ag": 0.33}, {"Ag": 0.33}]}, "structure": {"origin_choice": 2, "cell": {"a": 10.372}, "sites": [["Ag", "16c", 0, 0, 0], ["Zn", "16d", 0.5, 0.5, 0.5], ["F", "8a", 0.125, 0.125, 0.125], ["F", "48f", 0.4193, 0.125, 0.125]], "relaxed_in": "r²SCAN", "starting_structure": "a calculated one from the Alexandria database", "slab": {"atoms": 44, "thickness_A": 10.4, "surface_cell": {"a": 7.33, "b": 7.33, "gamma": 90.0}}}, "ground_state": {"method": "r²SCAN", "program": "dft", "energy_above_hull_meV_per_atom": 11, "magnetic_order": "ferromagnetic"}, "notes_on_the_results": {"notes": ["Relaxing moves F atoms by up to 1.2 Å, so the values are of a face that has rearranged, and may no longer end as it was cut.", "Another cut of this face gives 0.63 J/m², as the mean of its two sides.", "The remaining notes are on the crystal's structure and ground state.", "The Ag ions lie on a symmetry axis and, by a rough count from the net moment, may have their d level partly filled, and no run started from a Jahn–Teller distortion that alternates from ion to ion. So r²SCAN could have missed a gap that needs such a distortion, or an order of the orbitals or charges.", "The ground state's Fermi level lies about 0.2 eV below a gap of about 2.7 eV, with 2 holes between them for every 22 atoms."]}, "run_times": {"this_property": ["The learned potential PET-OMat, first guess at the structure, which DFT may not use (22 atoms): 8 s on 4 vCPUs (AMD EPYC).", "The learned potential PET-OMat, screening and relaxations of candidate slabs, 4 runs: from 2.6 min (at most 96 atoms, 1 face) to 3.5 min (at most 96 atoms, 4 faces) on 16 vCPUs, summing to 13 min.", "r²SCAN relaxation in a fixed cell, 5 runs (spin-polarised, cell with vacuum): from 45 s (44 atoms, 25 k-points, 5 steps) to 4.3 min (66 atoms, 20 k-points, 6 steps) on 16 vCPUs (AMD EPYC), summing to 13 min.", "r²SCAN single point, 8 runs (spin-polarised): from 48 s (44 atoms, 64 k-points, cell with vacuum) to 4.3 min (66 atoms, 48 k-points, cell with vacuum) on 16 vCPUs, summing to 20 min.", "Together these used 12 vCPU-hours.", "These runs were for 5 cuts of its faces together."]}}